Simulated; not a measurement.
{"formula": "Tl3UGe2Se6", "space_group": "C2/m", "property": "refractive index and optical absorption", "method": {"name": "r²SCAN+rVV10 by independent particles, moved to HSE06's gap, without excitons, local fields, phonons or spin–orbit coupling", "program": "dft", "known_error": "We have no test on magnets, and in our tests on 54 other crystals with direct gaps over 1.2 eV, it missed the refractive index measured below the gap by 3% on average."}, "notes": ["In a magnet one shift for all transitions is crude, and those within an ion's own shell, which colour many such crystals, are missing. With Tl and uranium, spin–orbit coupling could lower the edge by anything from almost nothing to about 1.2 eV, and no value from this spectrum is corrected for that. If p, d or f levels of Tl and uranium form a band edge, spin–orbit coupling mixes them, which can brighten a weak or forbidden transition, though not one that parity forbids, and can shrink the spread between polarisations. r²SCAN+rVV10 misplaces the f levels of uranium, so the transitions from or to them are unreliable.", "Spin–orbit coupling, which is left out, splits a partly filled f shell, and may change the gap and this spectrum markedly.", "The onsets share the error of HSE06's gap. We have no test on such magnets, and in our tests on four magnetic dioxides of actinides HSE06 missed the measured gap by 0.3 eV on average.", "The remaining notes are on the crystal's structure and ground state.", "A partly filled 5f shell has several states in r²SCAN, and a calculation can end in one that is up to 0.1 eV per atom above the lowest, with another gap and another ranking of the magnetic orders.", "The ground state's moments on uranium are the spins alone, without the orbital moments that spin–orbit coupling brings. The real moments on uranium, and their order, may be quite different, or they may vanish.", "r²SCAN puts the filled 5f levels of uranium too high and the empty ones too low, so the real gap may be much wider than r²SCAN's.", "r²SCAN+rVV10 can choose the wrong magnetic order, or give one to a crystal that really has none."], "structure": {"cell": {"a": 7.117, "b": 12.301, "c": 7.85, "beta": 107.43}, "sites": [["Tl", "2a", 0, 0, 0], ["Tl", "4g", 0, 0.3309, 0], ["U", "2d", 0, 0.5, 0.5], ["Ge", "4h", 0, 0.1675, 0.5], ["Se", "4i", 0.2429, 0, 0.7033], ["Se", "8j", 0.2284, 0.3367, 0.6981]], "relaxed_in": "r²SCAN+rVV10", "starting_structure": "a calculated one from the Alexandria database"}, "values": {"refractive_index_at_long_wavelengths": 3.45, "electronic_permittivity": 11.9, "refractive_index_at_589_nm": 4.12, "refractive_index_at_589_nm_by_polarisation": {"nearly perpendicular to the ab plane": 3.97, "along b": 4.11, "at 9° from a": 4.28}, "birefringence_at_long_wavelengths": 0.087, "birefringence_at_589_nm": 0.316, "abbe_number": null, "onset_of_direct_absorption_at_1_per_μm_eV": 1.65, "onset_above_band_gap_eV": 0.13, "onset_of_direct_absorption_at_10_per_μm_eV": 1.88, "direct_absorption_at_589_nm_per_μm": 11, "efficiency_of_an_ideal_solar_cell_0.5_μm_thick_by_direct_absorption_percent": 27.1}, "ground_state": {"method": "r²SCAN+rVV10", "program": "dft", "energy_above_hull_meV_per_atom": 29, "magnetic_order": "antiferromagnetic"}, "notes_on_the_results": {"notes": ["Every transition is moved up by 0.47 eV, which makes the least direct gap 1.58 eV, as in HSE06. The band gap in HSE06 is 1.51 eV, and without phonons nothing is absorbed between the two.", "The transition across r²SCAN+rVV10's least direct gap is forbidden or nearly so: its Kane energy 2|p|²/m is under 0.01 eV. The first transition at that point whose mean Kane energy is 1 eV or more lies 1.44 eV higher.", "Some polarisation reaches 1 per μm at 1.62 eV, and at 1.71 eV all of them do, a spread of 0.09 eV. The first polarisation lies along b and the last nearly perpendicular to the ab plane, 90° apart.", "Up to 9 eV, the mean ε₂, smoothed by 0.1 eV, has a peak of 22 at 3.6 eV.", "Light of 589 nm lies above the direct gap, so the index there is the real part of a complex one, which we haven't tested and which can change fast with the wavelength. The mean index doesn't rise from 656 nm to 486, where it is 4.31 and 4.23, so it has no Abbe number.", "Sunlight (AM1.5G) offers 28.5 mA/cm² above the band gap of 1.51 eV, of which a film 500 nm thick on a mirror, with no reflection at its front, absorbs 24.3 by direct transitions. With only the radiative loss of a perfect absorber with that gap, a film's efficiency would be 27.1%."]}, "run_times": {"this_property": ["HSE06 single point with band energies, 2 runs (24 atoms, 12 k-points, bands at 7 k-points, spin-polarised): 25 to 26 min each on 32 vCPUs (Intel Xeon).", "PBEsol+U single point, 2 runs (24 atoms, 4 k-points, spin-polarised): 30 s to 4.4 min each on 4 vCPUs (Intel Xeon).", "PBEsol+U search for the lowest filling of the orbitals (24 atoms, 4 k-points, spin-polarised, light settings): 7.7 min on 4 vCPUs (Intel Xeon).", "r²SCAN+rVV10 single point with independent-particle optics, 2 runs (24 atoms, 81 k-points, spin-polarised): 4.6 min (1 k-point for the optics, 61 empty bands) and 56 min (141 empty bands, k·p interpolation between the k-points) on 16 vCPUs (Intel Xeon).", "Together these used 44 vCPU-hours."]}}